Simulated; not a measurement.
{"formula": "WNiRh6", "space_group": "C2/m", "property": "electric field gradients and quadrupole couplings", "method": {"name": "r²SCAN", "program": "our DFT code", "known_error": "In our tests on 74 crystals, none a known magnet or with a U, 83 quadrupole couplings lay typically 10% from the measured ones, but small ones can be far off, and in four salts with nearly degenerate d orbitals Fe's Mössbauer splittings were mostly 1.6 to 3 times too large."}, "notes": ["The gradients are for atoms at rest. Vzz is the tensor's principal value of largest size. A coupling is the size of eQVzz/h, for the isotope's tabulated quadrupole moment Q (Stone, IAEA, INDC(NDS)-0833, 2021). A site's number counts its element's sites in the structure's order.", "Spin–orbit coupling is left out, which can move the gradients at and beside W. In our tests it moved some heavy elements' by next to nothing, and Bi's in Bi₂Se₃ by over half.", "The gradient at Ni is less sure than the known error says. In our repeats of gradients over 0.3 × 10²¹ V/m² that passed our other checks, our DFT code's and VASP's sizes differed by over a quarter at 17 of 48 sites of Ni and 12 of 44 of Ir, against 4% of all others.", "We haven't compared a gradient at W with measurement, so the known error doesn't cover it.", "The gradients are those of the magnetic state, whose order, uneven filling of the orbitals or slight distortion can give a site a gradient or an asymmetry that the structure's symmetry forbids. Where it makes a site's atoms differ, the largest is given. An NQR line leaves out the hyperfine field of that order, which would split it."], "caution": "Some of these results are doubtful; see the notes after them.", "values": {"sites": {"W": {"Vzz_1e21_V_per_m2": 2.57, "asymmetry": 0.16}, "Ni": {"Vzz_1e21_V_per_m2": 2.29, "asymmetry": 0.49, "Vzz_axis": "at 39° to its shortest bond (to Rh)", "isotope": "61Ni", "quadrupole_coupling_size_MHz": 8.97, "highest_NQR_line_MHz": 4.66}, "Rh1": {"Vzz_1e21_V_per_m2": 1.42, "asymmetry": 0.93}, "Rh2": {"Vzz_1e21_V_per_m2": 1.08, "asymmetry": 0.11}, "Rh3": {"Vzz_1e21_V_per_m2": -1.26, "asymmetry": 0.41}}}, "structure": {"cell": {"a": 8.459, "b": 3.797, "c": 7.589, "beta": 116.69}, "sites": [["W", "2a", 0, 0, 0], ["Ni", "2c", 0, 0, 0.5], ["Rh", "4i", 0.2502, 0, 0.8743], ["Rh", "4i", 0.2509, 0, 0.3761], ["Rh", "4i", 0.4987, 0, 0.7509]], "relaxed_in": "r²SCAN", "starting_structure": "a calculated one from the Alexandria database"}, "ground_state": {"method": "r²SCAN", "program": "our DFT code", "energy_above_hull_meV_per_atom": 62, "magnetic_order": "ferromagnetic"}, "notes_on_the_results": {"notes": ["By Löwdin's projections, Ni's d orbitals hold 8.76 electrons, and dxy + dx²−y² − (dxz + dyz)/2 − dz² is +0.08, with z along the axis of Vzz. These counts move charge from anions to cations, so they compare only between sites with like neighbours, and to about 0.03 electron. A positive imbalance makes Vzz more positive, but uneven p orbitals, which aren't counted, often outweigh it.", "At W, Rh1, Rh2 and Rh3, a coarser mesh of k-points may change the gradient by up to a quarter, or by 0.04 × 10²¹ V/m² where it is small.", "Where the asymmetry is near 1, Vzz's sign and axis say little.", "The remaining notes are on the crystal's structure and ground state.", "DFT often gives a metal weak moments that the real one lacks, so this one's may not be real."]}, "run_times": {"this_property": ["Our DFT code, r²SCAN single point with electric field gradients, 2 runs (8 atoms, spin-polarised): 2.1 min (1,920 k-points) and 3.2 min (3,888 k-points) on 16 vCPUs (AMD EPYC).", "Our DFT code, r²SCAN single point (8 atoms, 864 k-points, spin-polarised): 79 s on 16 vCPUs (AMD EPYC).", "Together these used 1.8 vCPU-hours."]}}